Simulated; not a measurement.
{"material": "Y5Ir3", "space_group": "P6_3/mcm (193)", "method": "Plane-wave PAW DFT in our DFT code, on a perfect, fully ordered crystal, which may really be disordered, or stable only at another pressure or temperature. The main method, r²SCAN, relaxed it at 0 K within its space group, and searched its primitive cell for a lower electronic or magnetic state. Its Fermi surface is in r²SCAN, PBEsol, LAK (the meta-GGA of Lebeda, Aschebrock and Kümmel), HSE06 and r²SCAN with spin–orbit coupling, all from that structure and any moments, with no further search. Spin–orbit coupling is left out unless it's named. The interpolated bands were cut into sheets at a row of energies, for a thermal mean at 295 K, and Chambers's formula was summed over the electrons' semiclassical orbits on them, without magnetic breakdown. Except in any section on phonons, the scattering isn't calculated. Every state is assumed to have either the same mean free path λ or the same relaxation time, whose size then cancels from the weak-field Hall coefficient. In r²SCAN, PBEsol, LAK, HSE06 and r²SCAN with spin–orbit coupling the sheets are the program's coarser ones, since the run with the usual ones failed. The Hall tensors for assumed scattering in r²SCAN, PBEsol, LAK, HSE06 and r²SCAN with spin–orbit coupling, at 295 K, and any bands' parts of them, come instead from further runs, in which our own code summed the weak-field limit of Chambers's formula over the sheets' triangles, with no orbits. Those sheets were cut at the usual accuracy.", "definitions": "The Hall tensor R is that of E = (R B) × J, and is negative for electrons. Its mean is a third of its trace. The Hall density is 1/|eR|, from that mean, and counts the carriers only for a single round pocket. ρλ is the resistivity times an equal path, and its mean is that of the mean conductivity. The Hall mobility is the size of the mean R over the mean resistivity, so in an anisotropic metal it mixes directions. It's left out where the anisotropy is extreme, or puts it above the mobility for every choice of axes. The ballistic conductance is per area of the named plane. x lies along a, y in the plane of a and b, and z at right angles to both.", "tests": "Our tests, as shares of a Hall tensor's largest component (or of 0.5e-10 m³/C, if that is more), for assumed scattering: in the main method, finer meshes and sheets moved about 4,000 metals' tensors at 0 K by a median 0.3%, about one in 100 by over 10%, and the worst by 56%. Our own sum over the triangles stands in for the orbits where the usual sheets failed, where ρλ differs over tenfold between directions, or where the tensors at 0 and 295 K lie very far apart. In PBEsol, VASP with BoltzTraP2 repeated 131 cells of up to 8 atoms within a median 2.5% for equal paths and 5% for equal times, though a tenth were over about 20% off, and the worst 73%. The finer settings moved the mean transverse magnetoresistance at 100 T nm by a median 0.3% of itself and up to 20%, where it's over 0.001%. HSE06's k-mesh is twice as coarse as the others', and neither it nor the phonons' meshes were tested.", "lab_check": "Our Hall coefficients missed their lab check, which was fixed beforehand for equal paths. In 15 nonmagnetic compounds at room temperature, two of them silicides and none an aluminide, the main method's differed from the measured ones by a median 59%, with one sign wrong, and 5 of 14 elements' signs were wrong too. For equal times the compounds' differed by 57%, with no sign wrong. With the phonons' own scattering they differed by 39%, with no sign wrong, in the 14 that gave a value. Most of the measurements are of films or were read off figures, and three doubtful ones were left out. Other studies of three of our worst misses, which we looked for only afterwards, differ from those used by up to tenfold and lie nearer to ours, so these figures may overstate our errors up to twofold.", "series": ["The Ir–Y system: Hall coefficients", "Crystals in P6_3/mcm with 6 Ir and 4+6 X in the primitive cell: Hall coefficients", "Crystals in P6_3/mcm with 4+6 Y and 6 X in the primitive cell: Hall coefficients"], "doubts": ["Some of these results are doubtful; see the notes after them."], "with_the_phonons'_scattering": "Its phonons weren't calculated, so its stability is unchecked too.", "Hall_coefficient_at_295_K_for_assumed_scattering_1e-10_m3_C": {"r²SCAN": {"equal_mean_free_paths": {"field along a": -6.71, "field along c": -0.239, "mean": -4.55}, "equal_relaxation_times": {"field along a": -0.22, "field along c": -4.73, "mean": -1.72}}, "PBEsol": {"equal_mean_free_paths": {"field along a": -6.57, "field along c": 0.304, "mean": -4.28}, "equal_relaxation_times": {"field along a": -0.713, "field along c": -5.18, "mean": -2.2}}, "LAK": {"equal_mean_free_paths": {"field along a": -6.06, "field along c": 0.346, "mean": -3.93}, "equal_relaxation_times": {"field along a": -0.15, "field along c": -3.91, "mean": -1.4}}, "HSE06": {"equal_mean_free_paths": {"field along a": -5.93, "field along c": 1.65, "mean": -3.4}, "equal_relaxation_times": {"field along a": 0.208, "field along c": -2.73, "mean": -0.77}}, "r²SCAN with spin–orbit coupling": {"equal_mean_free_paths": {"field along a": 3.71, "field along c": 6.54, "mean": 4.65}, "equal_relaxation_times": {"field along a": 4.62, "field along c": 2.96, "mean": 4.06}}}, "its_mean_for_equal_paths": {"sign": "The methods disagree on its sign.", "range_across_methods_1e-10_m3_C": 9.2, "as_percent_of_their_mean_size": 220.0}, "from_that_mean": {"r²SCAN": {"sign": "as of electrons", "Hall_density_1e22_per_cm3": 1.37, "Hall_density_per_atom": 0.321, "Hall_mobility_for_each_nm_of_path_cm2_V_s": 1.43}, "PBEsol": {"sign": "as of electrons", "Hall_density_1e22_per_cm3": 1.46, "Hall_density_per_atom": 0.341, "Hall_mobility_for_each_nm_of_path_cm2_V_s": 1.42}, "LAK": {"sign": "as of electrons", "Hall_density_1e22_per_cm3": 1.59, "Hall_density_per_atom": 0.372, "Hall_mobility_for_each_nm_of_path_cm2_V_s": 1.25}, "HSE06": {"sign": "as of electrons", "Hall_density_1e22_per_cm3": 1.83, "Hall_density_per_atom": 0.429, "Hall_mobility_for_each_nm_of_path_cm2_V_s": 1.08}, "r²SCAN with spin–orbit coupling": {"sign": "as of holes", "Hall_density_1e22_per_cm3": 1.34, "Hall_density_per_atom": 0.314, "Hall_mobility_for_each_nm_of_path_cm2_V_s": 1.17}}, "by_band_in_r²SCAN_for_equal_paths": {"about": "The bands near the Fermi level, upwards in energy, but for those with next to no part. Two that a screw axis sticks together on a face of the zone count as one.", "bands": [{"percent_of_the_conductivity": 47.0, "part_of_the_mean_Hall_coefficient_1e-10_m3_C": 7.71}, {"percent_of_the_conductivity": 49.6, "part_of_the_mean_Hall_coefficient_1e-10_m3_C": -9.36}, {"percent_of_the_conductivity": 3.4, "part_of_the_mean_Hall_coefficient_1e-10_m3_C": -2.9}]}, "magnetoresistance": {"about": "The rise of the resistivity in a field, in % and to no finer than 0.001, for equal paths. It depends only on the field times the path. A mean is over fields and currents along x, y and z. These values have no lab check.", "transverse_mean": {"r²SCAN": {"100 T nm": 3.2, "1000 T nm": 84.0}, "PBEsol": {"100 T nm": 3.7, "1000 T nm": 86.0}, "LAK": {"100 T nm": 3.3, "1000 T nm": 83.0}, "HSE06": {"100 T nm": 3.7, "1000 T nm": 83.0}, "r²SCAN with spin–orbit coupling": {"100 T nm": 2.7, "1000 T nm": 75.0}}, "longitudinal_mean": {"r²SCAN": {"100 T nm": 1.4, "1000 T nm": 21.0}, "PBEsol": {"100 T nm": 1.7, "1000 T nm": 22.0}, "LAK": {"100 T nm": 1.5, "1000 T nm": 20.0}, "HSE06": {"100 T nm": 2.0, "1000 T nm": 25.0}, "r²SCAN with spin–orbit coupling": {"100 T nm": 1.0, "1000 T nm": 19.0}}, "in_r²SCAN_at_100_T_nm": {"field along x": {"current along x": 1.9, "current along y": 4.8, "current along z": 2.2}, "field along y": {"current along x": 4.7, "current along y": 2.0, "current along z": 2.2}, "field along z": {"current along x": 2.6, "current along y": 2.6, "current along z": 0.38}}}, "Fermi_surface": {"r²SCAN": {"rho_lambda_1e-16_ohm_m2": {"along a": 35.5, "along c": 26.2, "mean": 31.8}, "mean_speed_1e5_m_s": 2.97, "ballistic_conductance_1e15_S_m2": {"(0001)": 0.264, "(10-10)": 0.215, "(11-20)": 0.215, "(10-11)": 0.248}}, "PBEsol": {"rho_lambda_1e-16_ohm_m2": {"along a": 33.8, "along c": 24.8, "mean": 30.1}, "mean_speed_1e5_m_s": 2.88, "ballistic_conductance_1e15_S_m2": {"(0001)": 0.278, "(10-10)": 0.226, "(11-20)": 0.226, "(10-11)": 0.261}}, "LAK": {"rho_lambda_1e-16_ohm_m2": {"along a": 36.4, "along c": 24.8, "mean": 31.5}, "mean_speed_1e5_m_s": 3.02, "ballistic_conductance_1e15_S_m2": {"(0001)": 0.272, "(10-10)": 0.212, "(11-20)": 0.212, "(10-11)": 0.253}}, "HSE06": {"rho_lambda_1e-16_ohm_m2": {"along a": 34.5, "along c": 27.0, "mean": 31.6}, "mean_speed_1e5_m_s": 3.49, "ballistic_conductance_1e15_S_m2": {"(0001)": 0.258, "(10-10)": 0.221, "(11-20)": 0.221, "(10-11)": 0.247}}, "r²SCAN with spin–orbit coupling": {"rho_lambda_1e-16_ohm_m2": {"along a": 52.3, "along c": 27.0, "mean": 39.8}, "mean_speed_1e5_m_s": 2.35, "ballistic_conductance_1e15_S_m2": {"(0001)": 0.239, "(10-10)": 0.155, "(11-20)": 0.154, "(10-11)": 0.209}}}, "at_0_K": {"Hall_coefficient_1e-10_m3_C": {"r²SCAN": {"equal_mean_free_paths": {"field along a": -5.88, "field along c": -2.85, "mean": -4.87}, "equal_relaxation_times": {"field along a": -0.498, "field along c": -6.12, "mean": -2.37}}}, "largest_change_of_a_component_with_finer_meshes_and_sheets_in_r²SCAN": {"equal_mean_free_paths": {"1e-10_m3_C": 0.064, "percent_of_the_largest_component": 1.1}, "equal_relaxation_times": {"1e-10_m3_C": 0.15, "percent_of_the_largest_component": 2.5}}}, "copper_calculated_likewise": {"Hall_coefficient_at_295_K_1e-10_m3_C": {"with_the_phonons'_scattering": {"r²SCAN": -0.399, "PBEsol": -0.389, "RPBE": -0.477}, "equal_mean_free_paths": {"r²SCAN": -0.357, "PBEsol": -0.358, "LAK": -0.35, "HSE06": -0.375}, "equal_relaxation_times": {"r²SCAN": -0.452, "PBEsol": -0.453, "LAK": -0.444, "HSE06": -0.472}}, "transverse_magnetoresistance_at_100_T_nm_percent": {"r²SCAN": 0.027, "PBEsol": 0.027, "LAK": 0.027, "HSE06": 0.028}}, "structure_in_r²SCAN": {"conventional_cell": {"lengths_A": [8.3074, 8.3074, 6.2576], "angles_deg": [90.0, 90.0, 120.0]}, "primitive_vectors_A": [[8.3074, 0.0, 0.0], [-4.1537, 7.1944, 0.0], [0.0, 0.0, 6.2576]], "fractional_sites": [["Y", 0.3333, 0.6667, 0.0], ["Y", 0.6667, 0.3333, 0.5], ["Y", 0.6667, 0.3333, 0.0], ["Y", 0.3333, 0.6667, 0.5], ["Y", 0.2622, 0.0, 0.25], ["Y", 0.0, 0.2622, 0.25], ["Y", 0.7378, 0.7378, 0.25], ["Y", 0.7378, 0.0, 0.75], ["Y", 0.0, 0.7378, 0.75], ["Y", 0.2622, 0.2622, 0.75], ["Ir", 0.6114, 0.0, 0.25], ["Ir", 0.0, 0.6114, 0.25], ["Ir", 0.3886, 0.3886, 0.25], ["Ir", 0.3886, 0.0, 0.75], ["Ir", 0.0, 0.3886, 0.75], ["Ir", 0.6114, 0.6114, 0.75]]}, "notes_on_the_results": {"doubts": ["In r²SCAN the search found a spin-polarised state 0.1 meV an atom lower, with next to no net moment on any atom. It wasn't taken, so the values are those of the state without spin. r²SCAN tends to overstate metals' magnetism, so the real crystal may have no such state.", "In HSE06 the program warned of a possible lower state, with a gap or unpaired spins, though true metals can get that warning too. None was searched for.", "In r²SCAN its bands' parts of the mean Hall coefficient for equal paths nearly cancel, so unequal scattering could change even its sign."]}, "run_times": ["r²SCAN relaxation of the crystal, with a search for lower electronic states, in our DFT code (16 atoms): 796 s on 32 vCPUs (AMD EPYC 9755).", "r²SCAN Fermi sheets at 295 K, with their orbits in a magnetic field, in our DFT code, in which at least one calculation stopped for want of memory: 77 s on 16 vCPUs (AMD EPYC).", "r²SCAN Fermi sheets at 295 K, with their orbits in a magnetic field, in our DFT code (16 atoms): 262 s on 16 vCPUs (AMD EPYC).", "r²SCAN Fermi sheets at 0 K, with their orbits in a magnetic field, in our DFT code, 2 runs (16 atoms): 170 to 185 s each on 16 vCPUs (Intel Xeon).", "PBEsol Fermi sheets at 295 K, with their orbits in a magnetic field, in our DFT code, in which at least one calculation stopped for want of memory: 74 s on 16 vCPUs (AMD EPYC).", "PBEsol Fermi sheets at 295 K, with their orbits in a magnetic field, in our DFT code (16 atoms): 169 s on 16 vCPUs (Intel Xeon).", "LAK Fermi sheets at 295 K, with their orbits in a magnetic field, in our DFT code, in which at least one calculation stopped for want of memory: 209 s on 16 vCPUs (Intel Xeon).", "LAK Fermi sheets at 295 K, with their orbits in a magnetic field, in our DFT code (16 atoms): 247 s on 16 vCPUs (Intel Xeon).", "HSE06 Fermi sheets at 295 K, with their orbits in a magnetic field, in our DFT code, in which at least one calculation stopped for want of memory: 445 s on 16 vCPUs (Intel Xeon).", "HSE06 Fermi sheets at 295 K, with their orbits in a magnetic field, in our DFT code (16 atoms): 154 s on 16 vCPUs (AMD EPYC 9755).", "r²SCAN with spin–orbit coupling Fermi sheets at 295 K, with their orbits in a magnetic field, in our DFT code, in which at least one calculation stopped for want of memory: 368 s on 16 vCPUs (Intel Xeon).", "r²SCAN with spin–orbit coupling Fermi sheets at 295 K, with their orbits in a magnetic field, in our DFT code (16 atoms): 99 s on 16 vCPUs (AMD EPYC).", "r²SCAN Fermi sheets at 295 K, for the sum over their triangles, in our DFT code (16 atoms): 388 s on 16 vCPUs (AMD EPYC).", "PBEsol Fermi sheets at 295 K, for the sum over their triangles, in our DFT code, 2 runs (16 atoms): 56 to 390 s each on 16 vCPUs (Intel Xeon).", "LAK Fermi sheets at 295 K, for the sum over their triangles, in our DFT code, 2 runs (16 atoms): 48 to 518 s each on 16 vCPUs (AMD EPYC, Intel Xeon).", "HSE06 Fermi sheets at 295 K, for the sum over their triangles, in our DFT code, 2 runs (16 atoms): 124 to 539 s each on 16 vCPUs (AMD EPYC).", "r²SCAN with spin–orbit coupling Fermi sheets at 295 K, for the sum over their triangles, in our DFT code, 2 runs (16 atoms): 135 to 1,189 s each on 16 vCPUs (AMD EPYC, Intel Xeon)."]}